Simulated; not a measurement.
{"formula": "CaAlGe", "space_group": "P-6m2", "property": "relaxed structure and formation energy", "method": {"name": "r²SCAN", "program": "dft", "known_error": "On alloys and other crystals with few anions or none in our tests, it missed measured formation enthalpies by 0.05 eV per atom and volumes by 1.5% on average. Its competing phases and elements may have used any of our builds. Put on one zero, their energies agreed within 0.13 meV per atom in nine of ten, but about one magnetic run in fifty ended in another state."}, "notes": ["A learned potential took the relaxation's first steps, and DFT finished it. No distortion of lower symmetry was looked for, except any that an order of spins or orbitals brings, so the crystal may be unstable against one.", "The hull is built from a list of measured and predicted phases of these elements, in the same method. Most of those were relaxed by a learned potential and then loosely by DFT, which in a few left the potential's cell as it was.", "The states at the Fermi level are averaged over about 0.1 eV.", "A label such as Ca1 counts that element's sites, in the structure's order.", "The formation energy is relative to fcc Ca, fcc Al and diamond Ge."], "values": {"formation_energy_eV_per_atom": -0.539, "energy_above_hull_meV_per_atom": 26, "cohesive_energy_eV_per_atom": 3.72, "band_gap_eV": 0.0, "states_at_fermi_level_per_eV_per_atom": 0.24, "unenhanced_sommerfeld_coefficient_mJ_per_K2_per_mol_of_atoms": 0.55, "density_g_per_cm3": 3.41, "volume_Å3_per_atom": 22.66, "magnetic_order": "none", "dimensions_of_bonding": 3, "is_polar": false, "nearest_neighbours_Å": {"Al–Ge": 2.44, "Ca–Al": 3.03, "Ca–Ge": 3.14}, "neighbours": {"Ca1": "6 Al at 3.03 Å and 6 Ge at 3.41 Å", "Ca2": "6 Ge at 3.14 Å and 6 Al (3 at 3.50 and 3 at 3.53 Å)", "Ca3": "6 Al (3 at 3.12 and 3 at 3.26 Å) and 6 Ge (3 at 3.26 and 3 at 3.48 Å)", "Al1": "3 Ge at 2.44 Å and 6 Ca at 3.26 Å", "Al2 and Al3": "3 Ge at 2.50 to 2.51 Å and 6 Ca (3 at 3.03 to 3.12 and 3 at 3.50 to 3.53 Å)", "Ge1": "3 Al at 2.44 Å and 6 Ca at 3.26 Å", "Ge2 and Ge3": "3 Al at 2.50 to 2.51 Å and 6 Ca at 3.14 to 3.48 Å"}, "shortest_distances_of_other_pairs_Å": {"Al–Al": 3.6}, "lowest_mixture_of_other_formulas": [{"formula": "Ca3Al2Ge3", "space_group": "Pnma", "share_of_atoms": 0.667, "formation_energy_eV_per_atom": -0.628, "structure_is_from": "the Materials Project"}, {"formula": "CaAl2Ge2", "space_group": "P-3m1", "share_of_atoms": 0.208, "formation_energy_eV_per_atom": -0.481, "structure_is_from": "the Materials Project"}, {"formula": "CaAl2", "space_group": "Fd-3m", "share_of_atoms": 0.125, "formation_energy_eV_per_atom": -0.363, "structure_is_from": "the Materials Project"}], "energy_above_that_mixture_meV_per_atom": 26}, "structure": {"cell": {"a": 4.227, "c": 21.972}, "sites": [["Ca", "1a", 0, 0, 0], ["Ca", "2g", 0, 0, 0.1982], ["Ca", "2g", 0, 0, 0.4014], ["Al", "1d", "1/3", "2/3", 0.5], ["Al", "2h", "1/3", "2/3", 0.3127], ["Al", "2i", "2/3", "1/3", 0.082], ["Ge", "1f", "2/3", "1/3", 0.5], ["Ge", "2h", "1/3", "2/3", 0.1083], ["Ge", "2i", "2/3", "1/3", 0.2884]], "relaxed_in": "r²SCAN", "before_relaxation": {"source": "a guess, made by putting other elements into another crystal's structure, and relaxing or resizing it with learned potentials", "space_group": "P-6m2", "cell": {"a": 4.226, "c": 22.08}, "sites": [["Ca", "1a", 0, 0, 0], ["Ca", "2g", 0, 0, 0.1996], ["Ca", "2g", 0, 0, 0.4008], ["Al", "1d", "1/3", "2/3", 0.5], ["Al", "2h", "1/3", "2/3", 0.3133], ["Al", "2i", "2/3", "1/3", 0.0848], ["Ge", "1f", "2/3", "1/3", 0.5], ["Ge", "2h", "1/3", "2/3", 0.1087], ["Ge", "2i", "2/3", "1/3", 0.2887]]}}, "notes_on_the_results": {"notes": ["Another structure of this formula, one built by analogy with a form of CaGaGe, in space group P6_3/mmc, lies 7 meV per atom below the crystal. That structure has a formation energy of −0.546 eV per atom and 22.4 Å³ per atom, and is listed with 12 atoms in its primitive cell. On its own mesh of k-points, that structure's gap is zero in r²SCAN.", "The relaxed crystal is itself among the listed phases, one built by analogy with a form of CaAlSi.", "No moments survive from a start with parallel spins."]}, "run_times": {"relaxation_and_ground_state": ["The learned potential PET-MAD, first guess at the structure, which DFT may not use (15 atoms): 10 s on 4 vCPUs (AMD EPYC).", "r²SCAN single point, 3 runs (15 atoms): from 35 s (72 k-points, spin-polarised) to 68 s (162 k-points, spin-polarised, light settings) on 4 vCPUs (Intel Xeon), summing to 2.3 min.", "r²SCAN single point (15 atoms, 432 k-points): 8 s on 16 vCPUs (AMD EPYC).", "r²SCAN relaxation (15 atoms, 162 k-points, 4 steps): 37 s on 16 vCPUs (Intel Xeon).", "r²SCAN single point with band energies (15 atoms, 162 k-points, bands at 78 k-points): 42 s on 16 vCPUs (Intel Xeon).", "Together these used 33 vCPU-minutes."]}}